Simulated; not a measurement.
{"formula": "C9H9NO2S", "space_group": "P-1", "property": "band gap under pressure", "method": {"name": "r²SCAN+rVV10, from cells of slightly less and more volume with the shape and atoms relaxed, at 0 K", "program": "dft", "known_error": "In our tests of r²SCAN on nine mostly stiff crystals without moments, the gap's dE/d ln V was on average 1.0 eV from the measured one and its dE/dP 7 meV per GPa, though a soft crystal's error per GPa can be many times that."}, "notes": ["Its molecules, chains or layers are only weakly bound to one another, so the modulus, and any slope per GPa, is rough.", "The remaining notes are on the crystal's structure and ground state.", "In a crystal of molecules, the gap in r²SCAN+rVV10 was typically 35 to 45% narrower than by G₀W₀ in our tests."], "structure": {"cell": {"a": 5.435, "b": 8.09, "c": 10.355, "alpha": 79.96, "beta": 85.8, "gamma": 74.44}, "sites": [["C", "2i", 0.0216, 0.1238, 0.215], ["C", "2i", 0.0325, 0.8392, 0.1686], ["C", "2i", 0.1377, 0.9809, 0.1546], ["C", "2i", 0.1559, 0.6801, 0.1059], ["C", "2i", 0.1929, 0.1583, 0.7568], ["C", "2i", 0.1873, 0.7185, 0.4945], ["C", "2i", 0.2027, 0.8761, 0.7114], ["C", "2i", 0.3108, 0.0159, 0.6966], ["C", "2i", 0.3883, 0.6924, 0.0315], ["H", "2i", -0.0116, 0.7229, 0.5215], ["H", "2i", 0.0206, 0.6585, 0.0411], ["H", "2i", 0.1044, 0.2334, 0.2029], ["H", "2i", 0.2045, 0.838, 0.4317], ["H", "2i", 0.2026, 0.5635, 0.1809], ["H", "2i", 0.2739, 0.2689, 0.7454], ["H", "2i", 0.274, 0.6058, 0.4467], ["H", "2i", 0.311, 0.982, 0.096], ["H", "2i", 0.4866, 0.0116, 0.6394], ["O", "2i", 0.3161, 0.5385, 0.725], ["O", "2i", 0.3839, 0.3018, 0.3965], ["N", "2i", 0.4272, 0.2933, 0.0267], ["S", "2i", 0.3553, 0.6914, 0.6393]], "relaxed_in": "r²SCAN+rVV10", "starting_structure": "a measured one from the Crystallography Open Database"}, "values": {"gap_slope_with_pressure_meV_per_GPa": -180, "gap_slope_with_log_volume_eV": 2.04, "least_direct_gap_slope_with_log_volume_eV": 1.94, "hydrostatic_bulk_modulus_GPa": 11.3}, "ground_state": {"method": "r²SCAN+rVV10", "program": "dft", "energy_above_hull_meV_per_atom": 246, "band_gap_eV": 4.48, "magnetic_order": "none"}, "notes_on_the_results": {"notes": ["With 2% less and more volume (steps of 0.02 in ln V), and the shape and atoms relaxed, the pressure changes by +0.25 and −0.21 GPa, which is a bulk modulus of 11.3 GPa. Each 1% of volume changes a by 0.43%, b by 0.00% and c by 0.66%, and the angles too.", "The r²SCAN+rVV10 gap changes by −41 meV when squeezed and by +40 meV when stretched, so dE/d ln V is 2.04 eV and dE/dP is −179.9 meV per GPa.", "The least direct gap changes by −40 meV when squeezed and by +37 meV when stretched, so its dE/d ln V is 1.94 eV and its dE/dP is −170.8 meV per GPa.", "The remaining notes are on the crystal's structure and ground state.", "Its volume ends 7% smaller than in the measured structure from which it began. The calculation leaves out thermal and zero-point expansion."]}, "run_times": {"this_property": ["r²SCAN+rVV10 relaxation in a fixed cell, 11 runs (44 atoms, 105 k-points): from 35 s (1 step) to 2.8 min (11 steps) on 16 vCPUs (Intel Xeon), summing to 20 min.", "r²SCAN+rVV10 single point with band energies, 3 runs (44 atoms, 24 k-points, bands at 64 k-points): 12 to 33 s each on 16 vCPUs (Intel Xeon), summing to 71 s.", "Together these used 5.5 vCPU-hours."]}}